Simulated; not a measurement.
{"formula": "BN", "space_group": "F-43m", "property": "barrier to an ion's migration", "of": {"ion": "N", "charge": -3, "mechanism": "vacancy", "path": "the easiest"}, "method": {"name": "r²SCAN in a supercell, on paths from nudged elastic bands in the learned potential PET-MAD", "program": "The DFT code, with UPET 0.3.1 and ASE 3.30 for the paths"}, "notes": ["The barrier is the least energy, above the lowest form of one isolated vacancy, at which the hops that were found join into an endless path. The energy to make the vacancy, its binding to other defects, and zero-point motion are left out.", "The potential's own values come from structures that the learned potential PET-MAD relaxed and DFT didn't. The potential was trained on r²SCAN, and has no notion of charge.", "Fixed settings of the search for hops, unless a run says otherwise: BFGS relaxes the defect's forms to 0.015 eV/Å or for 150 steps, whichever comes first. A band starts with 5 to 9 images between its ends, and has springs of 1 eV/Å² and the improved tangent. FIRE moves it to 0.3 eV/Å or for 25 steps, and then, with its top image climbing and looser limits for the others, to 0.04 eV/Å or for 80 steps. A band that passes a resting place is split there. A top image that hasn't settled is then moved on its own, by BFGS. A hop is given up if its ends relax to other places, if over 0.12 eV/Å is left on its top image, or if an atom jumps over 2.2 Å between images. In a larger cell BFGS relaxes each form and saddle to 0.01 eV/Å or for 110 steps, with a saddle kept from moving along its band. Any band still running 120 minutes into the search is stopped, and so is any relaxation at 180 minutes.", "Fixed settings of DFT's correction of a hop: it takes up to 10 quasi-Newton steps, which start from the potential's force constants and move no atom over 0.2 Å. They end once the next is predicted to change the energy by under 0.02 eV, or 0.06 after the last that is allowed, and that change is added. A saddle whose first forces reach 0.15 eV/Å (rms) is also tested by a step off it.", "The remaining notes are on the crystal's structure and ground state.", "The measured crystal that matches it was made under high pressure, and may be only metastable at normal pressure.", "A real form can lie above another if it is made at high pressure or temperature. DFT can also misrank two forms, as r²SCAN puts rutile above anatase, and hcp Co above bcc.", "The gap in r²SCAN is typically 20 to 30% too narrow, by our tests."], "caution": "Some of these results are doubtful; see the notes after them.", "values": {"barrier_eV": 5.31, "path_crosses_the_crystal": "in all three directions", "hops_calculated_in_DFT": [{"between": "two N sites", "length_Å": 2.55, "direction": "along ⟨110⟩", "saddle_above_the_lowest_form_eV": 5.31}], "neighbours_of_the_moving_ion": {"at_the_limiting_saddle": "1 B at 1.37 Å", "nearest_other_atom_there": "B at 1.96 Å", "nearest_B_there_had_they_not_moved": "1.08 Å", "nearest_B_when_it_is_on_its_lattice_site": "4 at 1.56 Å"}, "by_the_learned_potential_alone": {"barrier_without_size_correction_eV": 6.95, "energies_along_the_limiting_hop_without_size_correction_eV": [0.0, 1.17, 4.54, 6.95, 5.33, 1.35, 0.0], "limiting_hop_bows_by_Å": 0.3}}, "structure": {"cell": {"a": 3.61}, "sites": [["B", "4a", 0, 0, 0], ["N", "4c", 0.25, 0.25, 0.25]], "relaxed_in": "r²SCAN", "starting_structure": "a measured one from the Crystallography Open Database"}, "ground_state": {"method": "r²SCAN", "program": "dft", "energy_above_hull_meV_per_atom": 59, "magnetic_order": "none"}, "notes_on_the_results": {"notes": ["The supercell has 54 atoms and repeats every 7.7 Å, with the crystal's lattice held. The vacancy is made by removing N³⁻, against a uniform background charge, so no polaron goes with it. N has covalent bonds here, so a real vacancy may take a lower charge.", "The barrier isn't corrected for the strain between the defect and its periodic copies, which is often worth 0.1 eV. The potential's correction, from a cell of 324 atoms (13.3 Å), wasn't applied, since the potential is too far from r²SCAN here. By a sum over point charges, the charge's interaction with its copies makes the barrier too high by about 2.9 eV divided by the static permittivity, which wasn't calculated.", "On the potential's vacancy and saddle, r²SCAN found forces of 1.22 eV/Å (rms). Relaxing them in r²SCAN moved atoms by up to 0.49 Å. That took 4 steps for the vacancy and 5 steps for the saddle.", "The potential's own barrier is rough, as any over 3 eV is, since a potential learns few cells that are so squeezed.", "In the supercell the potential has 6.95 eV for the saddle that limits its own easiest path, and on the same structures, with no atom moved, a second potential, PET-OMat, has 7.29 eV.", "The search follows a limited number of forms and hops, and can miss a lower path. Of 2 candidate hops, 1 was followed to a saddle.", "The remaining notes are on the crystal's structure and ground state.", "The crystal lies 59 meV per atom above another structure of this formula, a measured one (COD 9008997) in space group P6_3/mmc, whose strongest bonds, judged by their lengths, form layers."]}, "run_times": {"this_property": ["The learned potential PET-MAD, relaxations and nudged elastic bands for a vacancy's hops (53 atoms, at least 1 path, minima and saddles relaxed again with 323 atoms): 5.2 min on 16 vCPUs (Intel Xeon).", "The learned potential PET-MAD, finite-difference Hessian to precondition DFT's steps, 2 runs (53 atoms): 27 to 31 s each on 4 vCPUs (Intel Xeon).", "r²SCAN single point, 12 runs (53 atoms, 1 k-point, charged cell): 4 to 21 s each on 4 vCPUs, summing to 74 s.", "Together these used 92 vCPU-minutes."]}}